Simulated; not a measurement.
{"formula": "KOH·4H2O", "space_group": "P2_1/c", "property": "surface energy and band edges", "of": {"face": "(0 1 0)", "termination": "H, with H at 0.09 Å and O at 0.67 Å beneath it as cut"}, "method": {"name": "r²SCAN+rVV10 on a slab, with HSE06 for the band edges that are marked so", "program": "dft", "known_error": "In our tests on ten faces, ionisation energies were on average 0.4 eV off in HSE06 and 0.8 in r²SCAN, and up to 1.1 and 1.7 too low (MgO), and seven faces' affinities 0.3 and 0.4 eV off on average, and up to 0.9 and 1.2; the surface energy is untested."}, "notes": ["The band edges are the crystal's own, and leave out the face's states in the gap.", "Layers, chains or molecules can stay where the learned potential left them, with forces under the limit, so the outer atoms' moves are unsure.", "The cut parts a slightly buckled plane of atoms, and a face that ends in the whole plane can have very different values.", "The slab is bare and stoichiometric. A learned potential (PET-OMat) chose its cut and starting positions, from which r²SCAN+rVV10 relaxed it, with its middle held. A reconstruction may have been missed.", "The remaining notes are on the crystal's structure and ground state.", "The gap in r²SCAN+rVV10 is typically 20 to 30% too narrow, by our tests."], "caution": "Some of these results are doubtful; see the notes after them.", "structure": {"cell": {"a": 6.83, "b": 10.943, "c": 7.088, "beta": 98.21}, "sites": [["K", "4e", 0.0836, 0.1566, 0.1485], ["O", "4e", 0.0506, 0.0775, 0.7773], ["O", "4e", 0.1575, 0.6633, 0.0562], ["O", "4e", 0.3415, 0.1836, 0.4778], ["O", "4e", 0.3735, 0.6353, 0.5143], ["O", "4e", 0.4301, -0.0008, 0.717], ["H", "4e", 0.0298, 0.6027, 0.8426], ["H", "4e", 0.1789, 0.0552, 0.7431], ["H", "4e", 0.2393, 0.7364, 0.0458], ["H", "4e", 0.2535, 0.5998, 0.1094], ["H", "4e", 0.3849, 0.12, 0.5757], ["H", "4e", 0.4471, 0.2451, 0.4866], ["H", "4e", 0.3928, 0.5871, 0.3983], ["H", "4e", 0.4388, 0.585, 0.6239], ["H", "4e", 0.4767, 0.0483, 0.344]], "relaxed_in": "r²SCAN+rVV10", "starting_structure": "a measured one from the Crystallography Open Database", "slab": {"atoms": 120, "thickness_A": 21.9, "surface_cell": {"a": 6.83, "b": 7.09, "gamma": 98.2}}}, "values": {"surface_energy_J_per_m2": 0.34, "ionisation_energy_eV": 6.04, "electron_affinity_eV": 0.66, "ionisation_energy_hse06_eV": 6.84, "electron_affinity_hse06_eV": 0.17, "gap_at_face_eV": 5.24, "empty_surface_states_below_conduction_bottom_eV": 0.13, "tensile_surface_stress_averaged_over_directions_N_per_m": 0.3, "outer_atoms_move_out_from_slab_middle_A": {"H": 0.06}}, "ground_state": {"method": "r²SCAN+rVV10", "program": "dft", "energy_above_hull_meV_per_atom": 0, "magnetic_order": "none"}, "notes_on_the_results": {"notes": ["Relaxing moves H atoms by up to 1.3 Å, so the values are of a face that has rearranged, and may no longer end as it was cut.", "The lowest of the face's empty states lies only 0.80 eV under the vacuum level, and so may reach well outside the face.", "The cut breaks 8.3 K–O (2.83 to 2.87 Å) bonds per nm², besides 4.2 K–O (3.07 Å) contacts and 8.3 H···O (1.71 to 1.79 Å) hydrogen bonds, for the two new faces together.", "Another cut of this face, which the learned potential puts about as low or lower, wasn't calculated to the end or failed a check.", "The remaining notes are on the crystal's structure and ground state.", "Its volume ends 6% smaller than in the measured structure from which it began. The calculation leaves out thermal and zero-point expansion."]}, "run_times": {"this_property": ["The learned potential PET-OMat, first guess at the structure, which DFT may not use (60 atoms): 19 s on 4 vCPUs (AMD EPYC).", "The learned potential PET-OMat, screening and relaxations of candidate slabs, 4 runs: from 4.6 min (at most 128 atoms, 1 face) to 23 min (at most 200 atoms, 7 faces) on 16 vCPUs, summing to 47 min.", "r²SCAN+rVV10 relaxation in a fixed cell, 9 runs (cell with vacuum): from 31 s (120 atoms, 6 k-points, 8 steps) to 2.4 min (300 atoms, 4 k-points, 8 steps) on 16 vCPUs (AMD EPYC), summing to 11 min.", "r²SCAN+rVV10 single point, 16 runs: from 6 s (60 atoms, 3×3×3 k-mesh) to 1.9 min (300 atoms, 6 k-points, cell with vacuum) on 16 vCPUs (AMD EPYC), summing to 8.1 min.", "r²SCAN+rVV10 single point with band energies, 6 runs: from 7 s (60 atoms, 12 k-points, bands at 1 k-point) to 3.0 min (300 atoms, 6 k-points, bands at 14 k-points, cell with vacuum) on 16 vCPUs (AMD EPYC), summing to 7.7 min.", "HSE06 single point with band energies (60 atoms, 12 k-points, bands at 1 k-point): 24 s on 16 vCPUs (AMD EPYC).", "HSE06 single point, 4 runs (cell with vacuum): from 16 s (60 atoms, 4 k-points) to 1.7 min (180 atoms, 2 k-points) on 16 vCPUs (AMD EPYC), summing to 4.8 min.", "Together these used 21 vCPU-hours.", "These runs were for 5 cuts of its faces together."]}}